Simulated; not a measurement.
{"formula": "Sr2AgIn", "space_group": "P2_1/m", "property": "plasma frequency and Fermi velocity", "method": {"name": "r²SCAN", "program": "The DFT code and BoltzTraP2 26.3.1", "known_error": "In our tests on 28 metals, its plasma frequencies missed the measured ones by 13% in the median and were mostly too high, most of all in the magnets Fe and FeSn, at 1.7 and 2.6 times the measured."}, "notes": ["BoltzTraP2 interpolated the bands from 567 irreducible k-points. The sums over the Fermi surface are at 300 K, without spin–orbit coupling. The plasma frequency is Drude's, unscreened. All electrons are taken to have one mean free path λ, which isn't calculated. Correlations that make electrons heavier are left out."], "structure": {"cell": {"a": 6.268, "b": 4.959, "c": 9.22, "beta": 106.51}, "sites": [["Sr", "2e", 0.2113, 0.25, 0.4324], ["Sr", "2e", 0.7148, 0.25, 0.9257], ["Ag", "2e", 0.1651, 0.25, 0.7814], ["In", "2e", 0.6529, 0.25, 0.2789]], "relaxed_in": "r²SCAN", "starting_structure": "a calculated one from the Alexandria database"}, "values": {"plasma_frequency_eV": 2.66, "rms_fermi_velocity_1e5_m_per_s": 3.7, "resistivity_times_mean_free_path_1e-16_ohm_m2": 29.7, "lowest_plasma_frequency_eV": 1.48, "highest_plasma_frequency_eV": 4.01, "resistivity_times_mean_free_path_along_best_axis_1e-16_ohm_m2": 14.5, "resistivity_times_mean_free_path_along_worst_axis_1e-16_ohm_m2": 70.3}, "ground_state": {"method": "r²SCAN", "program": "dft", "energy_above_hull_meV_per_atom": 43, "magnetic_order": "none"}, "notes_on_the_results": {"notes": ["The plasma frequency is 4.01 eV along b, 1.72 at 6° from [10−1] and 1.48 at 16° from [101], with a root mean square of 2.66. On their own k-mesh, these sums have 0.68 states per eV and atom at the Fermi level.", "The resistivity times λ is 14.5 × 10⁻¹⁶ Ω m² along b, 56.9 at 9° from c and 70.3 at 9° from the normal to the bc plane, with a harmonic mean of 29.7."]}, "run_times": {"this_property": ["r²SCAN single point with band energies, 5 runs (8 atoms, 196 k-points): from 12 s (bands at 84 k-points) to 21 s (bands at 567 k-points) on 16 vCPUs (AMD EPYC), summing to 79 s.", "BoltzTraP2, band interpolation and Boltzmann transport, 3 runs (8 atoms): from 2 s (6 bands, 84 irreducible k-points) to 3 s (6 bands, 567 irreducible k-points) on 4 vCPUs (Intel Xeon), summing to 8 s.", "Together these used 22 vCPU-minutes."]}}